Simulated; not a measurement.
{"formula": "Al2C", "space_group": "P-3m1", "property": "Bader charges", "method": {"name": "r²SCAN, with Bader's analysis of the density", "program": "our DFT code", "known_error": "In our tests on over 100 crystals, our DFT code's and VASP's mean charges of an element differed by 0.01 e in the median, and by about 0.3 e at most, in perchlorates, where our DFT code's match a calculation with all the electrons."}, "notes": ["A Bader charge is not an oxidation state: in a salt it's usually smaller, and in an alloy it also counts how the atoms share the space.", "Our own script averages the atoms' charges, and gives any maximum of the density on a bond between two like atoms of a non-metal or metalloid to those atoms.", "Electrons between the atoms, as in an electride, count as an atom's unless the density has a maximum there."], "values": {"mean_charges_e": {"Al": 1.62, "C": -3.23}, "mean_basin_volumes_Å3": {"Al": 9.2, "C": 18.4}}, "structure": {"cell": {"a": 3.076, "c": 4.482}, "sites": [["Al", "2d", "1/3", "2/3", 0.2312], ["C", "1a", 0, 0, 0]], "relaxed_in": "r²SCAN", "starting_structure": "a calculated one from the Open Quantum Materials Database"}, "ground_state": {"method": "r²SCAN", "program": "our DFT code", "energy_above_hull_meV_per_atom": 118, "magnetic_order": "none"}, "run_times": {"this_property": ["Our DFT code, r²SCAN single point with Bader charges (3 atoms, 7,260 k-points): 8 s on 4 vCPUs (AMD EPYC)."]}}